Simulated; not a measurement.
{"formula": "SrMoF6", "space_group": "R-3", "property": "surface energy and band edges", "of": {"face": "(0 0 0 1)", "termination": "half a plane of Sr, with 3 F at 1.46 Å beneath it as cut"}, "method": {"name": "r²SCAN+U (U = 2.7 eV on Mo) on a slab", "program": "dft"}, "notes": ["Those differ slightly, which adds to the error of any difference between the runs, and can by itself fail a check.", "The cut leaves half of one plane on each side, and a face that ends in a whole plane can have very different values.", "The cut breaks 11.5 Sr–F (2.42 Å) bonds per nm², for the two new faces together.", "The slab is bare and stoichiometric. A learned potential (PET-OMat) chose its cut and starting positions, from which r²SCAN+U relaxed it, with its middle held.", "The remaining notes are on the crystal's structure and ground state.", "The gap in r²SCAN+U may be too narrow, but a U on Mo or W can also open a gap in a crystal that is really a metal.", "r²SCAN+U can choose the wrong magnetic order, or give one to a crystal that really has none."], "caution": "Some of these results are doubtful; see the notes after them.", "values": {"surface_energy_J_per_m2": null, "ionisation_energy_eV": null, "electron_affinity_eV": null}, "structure": {"cell": {"a": 5.499, "c": 15.843}, "sites": [["Sr", "3a", 0, 0, 0], ["Mo", "3b", 0, 0, 0.5], ["F", "18f", 0.043, 0.3871, 0.2415]], "relaxed_in": "r²SCAN+U (U = 2.7 eV on Mo)", "starting_structure": "a guess, made by putting other elements into another crystal's structure, and relaxing or resizing it with learned potentials", "slab": {"atoms": 48, "thickness_A": 15.8, "surface_cell": {"a": 5.5, "b": 9.53, "gamma": 90.0}}}, "ground_state": {"method": "r²SCAN+U", "program": "dft", "energy_above_hull_meV_per_atom": 6, "magnetic_order": "ferromagnetic", "kind_of_order_is_decided_in_this_method": false}, "notes_on_the_results": {"notes": ["More than 3.5 Å below the face, neighbouring atoms move 0.8 Å against each other as the slab relaxes, so it may no longer be a piece of this crystal. So its figures are unreliable, and none is given as a value.", "In the slab, the orbitals that have a U started from the crystal's own filling. The free atoms were slightly shaken. Some or all of the outer Mo ions ended in another filling than the crystal's. The outer ions' other fillings weren't searched, and one may lie lower.", "The remaining notes are on the crystal's structure and ground state.", "The crystal lies 6 meV per atom above another structure of this formula, one built by analogy with a form of SrCrF₆, in space group C2/m.", "The magnetic order is undecided, since the lowest states are too close to rank with confidence.", "The gap depends on the order: in r²SCAN+U and on the same k-points, another state, with opposed spins and no net moment, has a gap that is 0.08 eV wider."], "on_the_method": {"known_error": "None applies, since it gives no value."}}, "run_times": {"this_property": ["The learned potential PET-OMat, first guess at the structure, which DFT may not use (8 atoms): 11 s on 4 vCPUs (AMD EPYC).", "The learned potential PET-OMat, screening and relaxations of candidate slabs, 3 runs (at most 96 atoms): from 2.5 min (1 face) to 12 min (13 faces) on 16 vCPUs (AMD EPYC), summing to 17 min.", "r²SCAN+U relaxation in a fixed cell, 11 runs (spin-polarised): from 8 s (8 atoms, 96 k-points, 5 steps) to 6.4 min (48 atoms, 6 k-points, cell with vacuum, 14 steps) on 16 vCPUs, summing to 18 min.", "r²SCAN+U single point, 4 runs (8 atoms, spin-polarised): from 21 s (80 k-points) to 55 s (240 k-points) on 4 vCPUs (Intel Xeon), summing to 2.0 min.", "r²SCAN+U single point, 12 runs (spin-polarised): from 7 s (16 atoms, 72 k-points) to 3.4 min (40 atoms, 16 k-points, cell with vacuum) on 16 vCPUs, summing to 10 min.", "r²SCAN+U single point, 3 runs (spin-polarised, cell with vacuum): from 5.4 min (32 atoms, 16 k-points) to 70 min (40 atoms, 90 k-points) on 16 vCPUs (Intel Xeon), summing to 2.0 h.", "r²SCAN+U single point with band energies (32 atoms, 16 k-points, bands at 38 k-points, spin-polarised, cell with vacuum): 2.1 min on 16 vCPUs (Intel Xeon).", "r²SCAN+U single point with band energies (8 atoms, 4×4×4 k-mesh, bands at 1 k-point, spin-polarised): 12 s on 4 vCPUs (Intel Xeon).", "HSE06 single point with band energies (8 atoms, 4×4×4 k-mesh, bands at 1 k-point, spin-polarised): 27 s on 16 vCPUs (AMD EPYC).", "PBEsol+U single point, 2 runs (8 atoms, 25 k-points, spin-polarised): 7 s each on 4 vCPUs (AMD EPYC).", "PBEsol+U search for the lowest filling of the orbitals (8 atoms, 25 k-points, spin-polarised, light settings): 16 s on 4 vCPUs (AMD EPYC).", "HSE06 single point with band energies (8 atoms, 4×4×4 k-mesh, bands at 1 k-point, spin-polarised): 40 s on 16 vCPUs (AMD EPYC).", "HSE06 single point (24 atoms, 9 k-points, spin-polarised, cell with vacuum): 7.4 min on 16 vCPUs (AMD EPYC).", "Together these used 47 vCPU-hours.", "These runs were for 5 cuts of its faces together."]}}